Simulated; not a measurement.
{"material": "amorphous SiO₂/largely crystalline HfO₂ with an oxide layer of 75% Y and 25% B", "family": "dipole layers between amorphous silica and largely crystalline hafnia", "design": {"dopant": "Y", "codopant": "B", "share": 25}, "added_cations_1e14_per_cm2": {"B": 1.81, "Y": 5.44}, "method": "Learned potentials made this structure. NEP89 quenched the two films, and PET-MAD relaxed them, and then, with every mass set to 25 u, melted the middle of the stack at 5000 K, held it at 3200 K for 4.5 ps, cooled it to 1400 K in 9 ps and then to 100 K, and relaxed it. r²SCAN at 500 eV (PAW, Γ point, dipole correction) then relaxed it for up to 12 steps, towards 0.12 eV/Å. Atoms tagged 0 stayed where the potentials put them, and those tagged 2 moved as one body. The undoped stacks' and crystalline oxides' values were calculated beforehand in the DFT code, with the same PAW files. A threshold shift is the vacuum step of a blank, which is the same stack with a layer of HfO₂, less this stack's.", "check_against_measurements": "This method missed its check: for six elements, differences between mean shifts were 0.32 V off, where 0.25 was allowed and predicting no change gives 0.44. That supports a large change's direction, and not its size. The other quantities are unchecked. No measured shift was compared for B. Measured with Y alone, in other stacks: −0.14 V for 0.1 nm of its oxide, and −0.22 V for 0.7 nm (Zheng et al., IEEE Transactions on Electron Devices, 2022).", "limits": "There is no silicon channel, gate metal or fixed charge, and the layer was put at the interface by hand. The potentials have no explicit long-range electrostatics. PET-MAD's energies favour large dipoles more than r²SCAN's do, so it probably exaggerates differences between layers. The slab's free faces can set its gap. The melt's height is fixed by an assumed volume for each oxide, which the added thickness mostly repeats.", "note": "This is one small glass. Its step scatters from glass to glass by 0.6 to 1.2 V, depending on the layer, so only the mean of many is a prediction. A state's shares are as the DFT code divides it among the atoms, and another division would give other shares.", "zero_of_the_shifts": "The blank only adds HfO₂ to HfO₂, which should shift nothing, yet its vacuum step lies 0.26 ± 0.05 V from that of the stack with no layer, for an unknown cause. So the zero of these shifts is unsure by about that much, and those from the blank were mostly more negative than the measured ones.", "threshold_shift_of_all_cells_V": {"mean": -0.289, "standard_error": 0.069, "cells": 127, "mean_from_the_stack_with_no_layer": -0.021}, "r2SCAN": {"vacuum_step_hafnia_less_silica_eV": -0.733, "slab_gap_eV": 4.346, "highest_filled_state_shares": {"Si": 0.01, "O": 0.95, "Hf": 0.02, "Y": 0.01, "B": 0.0}, "lowest_empty_state_shares": {"Si": 0.0, "O": 0.39, "Hf": 0.61, "Y": 0.0, "B": 0.0}, "threshold_shift_V": -1.409, "largest_force_left_eV_per_angstrom": 0.099, "dopants": {"B": {"effective_coordination_number": 2.92, "oxygen_bond_angstrom": 1.379, "share_of_its_oxygens_on_Si": 0.33, "share_of_its_oxygens_on_Hf": 0.17}, "Y": {"effective_coordination_number": 5.06, "oxygen_bond_angstrom": 2.285, "share_of_its_oxygens_on_Si": 0.52, "share_of_its_oxygens_on_Hf": 0.44}}, "Si_O_Si_bridges": 41, "oxygens_on_one_Si": 14, "O_O_bonds": 0}, "structure_from_the_learned_potentials": {"cell_angstrom": [10.5, 10.5, 29.0], "elements": "Si Si O O O Si O Si Si O O Si O O Si O O O O O O Si O O Si Si Si Si O O O Si O O O O Si O Si O O O O O Si O O O Si O O Si O Si O O Si O O O Si O Si O O O O O Si O Si O Hf O Hf O O O O O O O O O Hf Hf Hf Hf O O O O O O O Hf Hf Hf O O O O O Hf Hf O O O O Hf O Hf O O O Hf O Hf Hf O Hf O O Hf O O O O Hf Hf Hf O Hf O O O O O Hf O Hf O O O Y Y Y B Y O O O O O O B O O Y Y O O O O", "tags": "11010011101110000100101101000010011000100000001101111100010111110011101111111111112121212122211211222122222122221212212212121221212111212111122211111111111111111111", "positions_angstrom": [[8.988, 5.994, 11.947], [5.67, 7.505, 9.402], [6.332, 1.3, 5.107], [4.189, 4.613, 12.104], [5.314, 8.679, 8.314], [4.929, 1.329, 5.961], [4.651, 1.976, 11.752], [7.957, 3.434, 10.372], [0.834, 4.557, 12.769], [9.841, 3.925, 6.834], [6.386, 3.595, 10.714], [1.204, 9.969, 12.056], [0.123, 5.919, 12.225], [1.359, 10.039, 5.354], [8.41, 9.022, 7.301], [3.289, 8.158, 5.534], [5.456, 6.79, 6.33], [8.786, 4.474, 11.289], [3.045, 9.826, 7.547], [9.927, 9.384, 6.872], [4.339, 6.646, 9.963], [8.284, 3.799, 7.296], [2.772, 2.314, 9.989], [1.974, 2.324, 14.175], [10.483, 0.13, 5.999], [1.291, 5.607, 16.353], [7.74, 1.018, 5.881], [6.879, 6.454, 7.025], [4.402, 2.863, 6.041], [0.426, 1.409, 6.869], [1.041, 3.54, 11.509], [3.821, 6.833, 6.313], [3.861, 0.31, 5.27], [6.047, 3.462, 13.372], [8.885, 1.483, 12.931], [8.003, 7.577, 6.696], [0.567, 2.962, 7.26], [3.082, 6.84, 7.791], [1.619, 3.454, 10.019], [7.867, 2.301, 6.868], [8.279, 9.181, 8.893], [9.19, 0.723, 5.128], [6.716, 6.516, 8.644], [3.444, 5.372, 5.687], [4.472, 10.071, 8.32], [1.948, 3.514, 6.686], [10.486, 3.679, 13.86], [4.19, 0.08, 9.839], [2.856, 9.693, 5.916], [2.282, 4.298, 16.213], [8.529, 1.917, 10.423], [3.362, 5.743, 8.951], [6.426, 8.205, 10.623], [9.086, 0.822, 11.496], [8.104, 3.951, 8.888], [0.556, 2.949, 8.878], [3.469, 4.04, 6.636], [1.639, 8.491, 11.604], [7.447, 10.14, 6.663], [0.818, 10.135, 13.634], [5.33, 3.49, 11.931], [2.659, 0.38, 11.977], [3.472, 7.742, 15.47], [3.443, 8.135, 13.89], [3.98, 4.497, 8.141], [5.157, 0.792, 7.494], [2.158, 5.06, 9.799], [8.24, 9.908, 11.4], [3.566, 1.192, 10.862], [7.414, 4.981, 6.6], [8.016, 8.633, 10.447], [8.805, 7.286, 10.933], [7.815, 6.835, 19.692], [0.598, 2.898, 18.315], [9.566, 9.094, 18.195], [4.015, 2.466, 18.016], [5.441, 3.914, 16.002], [7.54, 1.874, 15.32], [5.843, 7.618, 20.235], [0.765, 7.92, 18.223], [9.279, 2.69, 20.208], [7.554, 8.542, 18.545], [2.401, 9.575, 23.884], [4.206, 7.845, 18.24], [2.399, 2.891, 22.359], [2.504, 3.852, 18.389], [5.898, 8.14, 22.364], [5.777, 5.522, 16.98], [4.149, 6.736, 21.878], [9.544, 7.964, 20.207], [9.4, 9.571, 23.889], [7.648, 9.258, 22.072], [2.398, 1.514, 23.831], [9.417, 5.435, 19.872], [7.991, 5.121, 16.138], [4.151, 0.225, 23.456], [3.997, 6.541, 19.787], [0.444, 1.478, 19.658], [2.399, 6.765, 23.834], [0.649, 9.258, 22.069], [0.652, 6.737, 21.878], [1.0, 5.406, 17.954], [0.649, 4.008, 22.066], [5.899, 2.891, 22.359], [7.65, 0.224, 23.457], [2.397, 4.323, 23.885], [7.648, 6.738, 21.878], [2.365, 5.242, 19.996], [4.148, 1.487, 21.875], [7.65, 5.474, 23.458], [0.652, 1.486, 21.873], [9.399, 2.89, 22.358], [9.349, 9.537, 16.379], [5.9, 4.319, 23.888], [5.889, 2.724, 20.299], [4.149, 5.475, 23.46], [7.65, 1.486, 21.874], [5.674, 9.269, 18.623], [0.65, 5.474, 23.456], [9.4, 6.761, 23.832], [2.437, 9.037, 18.209], [4.15, 4.009, 22.071], [2.428, 7.868, 20.155], [9.399, 8.14, 22.363], [6.056, 0.187, 19.964], [4.152, 9.261, 22.067], [9.399, 1.51, 23.827], [2.142, 5.167, 13.481], [2.4, 8.141, 22.362], [4.312, 1.54, 19.757], [0.65, 0.225, 23.455], [3.107, 9.21, 16.209], [5.934, 1.872, 16.423], [9.167, 0.296, 19.32], [5.899, 9.569, 23.893], [6.901, 5.421, 18.651], [9.4, 4.321, 23.886], [2.419, 2.422, 20.136], [7.565, 1.516, 19.752], [7.412, 2.494, 18.027], [0.635, 6.511, 19.726], [5.9, 1.509, 23.826], [7.65, 4.009, 22.069], [5.896, 6.76, 23.834], [3.766, 3.678, 14.45], [9.056, 4.023, 18.277], [9.279, 0.483, 14.86], [9.064, 5.987, 16.427], [2.875, 6.828, 12.22], [4.42, 1.584, 15.073], [4.211, 5.193, 18.249], [3.737, 10.229, 19.141], [0.026, 2.037, 15.541], [9.009, 6.744, 17.54], [2.15, 6.892, 15.913], [0.705, 2.649, 14.574], [1.039, 10.455, 18.498], [0.119, 0.309, 11.156], [8.035, 3.783, 14.138], [2.874, 0.226, 14.44], [5.892, 0.025, 17.148], [8.153, 5.881, 13.284], [4.822, 6.898, 15.826], [10.268, 5.701, 15.742]]}, "structure_after_r2SCAN": {"cell_angstrom": [10.5, 10.5, 29.0], "elements": "Si Si O O O Si O Si Si O O Si O O Si O O O O O O Si O O Si Si Si Si O O O Si O O O O Si O Si O O O O O Si O O O Si O O Si O Si O O Si O O O Si O Si O O O O O Si O Si O Hf O Hf O O O O O O O O O Hf Hf Hf Hf O O O O O O O Hf Hf Hf O O O O O Hf Hf O O O O Hf O Hf O O O Hf O Hf Hf O Hf O O Hf O O O O Hf Hf Hf O Hf O O O O O Hf O Hf O O O Y Y Y B Y O O O O O O B O O Y Y O O O O", "tags": "11010011101110000100101101000010011000100000001101111100010111110011101111111111112121212122211211222122222122221212212212121221212111212111122211111111111111111111", "positions_angstrom": [[8.965, 5.97, 11.948], [5.676, 7.51, 9.401], [6.332, 1.3, 5.107], [4.255, 4.65, 11.993], [5.314, 8.679, 8.314], [4.929, 1.329, 5.961], [4.607, 1.985, 11.785], [7.949, 3.376, 10.354], [0.869, 4.55, 12.753], [9.841, 3.925, 6.834], [6.358, 3.452, 10.608], [1.251, 9.927, 12.026], [0.094, 5.865, 12.194], [1.359, 10.039, 5.354], [8.41, 9.022, 7.301], [3.289, 8.158, 5.534], [5.456, 6.79, 6.33], [8.687, 4.428, 11.339], [3.045, 9.826, 7.547], [9.927, 9.384, 6.872], [4.347, 6.649, 9.948], [8.284, 3.799, 7.296], [2.784, 2.313, 9.961], [2.083, 2.341, 14.083], [10.483, 0.13, 5.999], [1.501, 5.595, 16.302], [7.74, 1.018, 5.881], [6.879, 6.454, 7.025], [4.402, 2.863, 6.041], [0.426, 1.409, 6.869], [1.04, 3.519, 11.496], [3.821, 6.833, 6.313], [3.861, 0.31, 5.27], [6.096, 3.466, 13.283], [8.966, 1.477, 12.891], [8.003, 7.577, 6.696], [0.567, 2.962, 7.26], [3.082, 6.84, 7.791], [1.625, 3.447, 10.012], [7.867, 2.301, 6.868], [8.279, 9.181, 8.893], [9.19, 0.723, 5.128], [6.716, 6.516, 8.644], [3.444, 5.372, 5.687], [4.472, 10.071, 8.32], [1.948, 3.514, 6.686], [10.56, 3.658, 13.864], [4.218, 0.092, 9.834], [2.856, 9.693, 5.916], [2.469, 4.272, 16.151], [8.576, 1.88, 10.38], [3.36, 5.742, 8.95], [6.428, 8.213, 10.623], [9.14, 0.796, 11.466], [8.104, 3.951, 8.888], [0.556, 2.949, 8.878], [3.469, 4.04, 6.636], [1.698, 8.456, 11.566], [7.447, 10.14, 6.663], [0.887, 10.104, 13.602], [5.345, 3.478, 11.864], [2.676, 0.358, 11.939], [3.672, 7.751, 15.408], [3.604, 8.13, 13.826], [3.98, 4.497, 8.141], [5.157, 0.792, 7.494], [2.149, 5.05, 9.774], [8.269, 9.891, 11.398], [3.567, 1.196, 10.849], [7.414, 4.981, 6.6], [8.024, 8.621, 10.446], [8.79, 7.252, 10.912], [8.03, 6.832, 19.627], [0.818, 2.891, 18.252], [9.803, 9.092, 18.16], [4.273, 2.458, 17.966], [5.64, 3.944, 15.909], [7.637, 1.882, 15.267], [6.06, 7.61, 20.174], [1.0, 7.907, 18.168], [9.496, 2.692, 20.146], [7.784, 8.552, 18.502], [2.627, 9.551, 23.826], [4.438, 7.827, 18.167], [2.625, 2.867, 22.301], [2.724, 3.844, 18.351], [6.124, 8.116, 22.306], [5.978, 5.539, 16.904], [4.375, 6.712, 21.82], [9.772, 7.949, 20.144], [9.627, 9.547, 23.831], [7.875, 9.234, 22.014], [2.624, 1.491, 23.773], [9.633, 5.431, 19.797], [8.216, 5.095, 16.091], [4.377, 0.202, 23.398], [4.228, 6.534, 19.723], [0.661, 1.483, 19.598], [2.626, 6.741, 23.776], [0.876, 9.234, 22.011], [0.878, 6.714, 21.82], [1.229, 5.398, 17.901], [0.875, 3.984, 22.008], [6.125, 2.868, 22.301], [7.876, 0.2, 23.399], [2.623, 4.299, 23.827], [7.874, 6.714, 21.82], [2.592, 5.226, 19.944], [4.374, 1.463, 21.817], [7.876, 5.451, 23.4], [0.878, 1.462, 21.815], [9.626, 2.867, 22.3], [9.56, 9.53, 16.35], [6.127, 4.296, 23.83], [6.115, 2.715, 20.241], [4.375, 5.451, 23.402], [7.877, 1.463, 21.816], [5.901, 9.262, 18.558], [0.876, 5.45, 23.399], [9.626, 6.738, 23.774], [2.663, 9.029, 18.179], [4.376, 3.985, 22.013], [2.665, 7.856, 20.092], [9.626, 8.117, 22.305], [6.298, 0.183, 19.889], [4.379, 9.237, 22.01], [9.626, 1.487, 23.769], [2.196, 5.17, 13.416], [2.627, 8.117, 22.304], [4.546, 1.519, 19.714], [0.876, 0.202, 23.397], [3.29, 9.206, 16.151], [6.05, 1.88, 16.417], [9.399, 0.31, 19.251], [6.125, 9.545, 23.835], [7.107, 5.432, 18.583], [9.626, 4.297, 23.828], [2.648, 2.42, 20.065], [7.795, 1.518, 19.694], [7.604, 2.489, 17.965], [0.854, 6.498, 19.671], [6.127, 1.485, 23.768], [7.876, 3.985, 22.011], [6.123, 6.736, 23.776], [3.888, 3.665, 14.41], [9.246, 4.022, 18.211], [9.333, 0.439, 14.825], [9.275, 5.984, 16.372], [2.976, 6.834, 12.202], [4.501, 1.6, 15.078], [4.421, 5.189, 18.166], [3.98, 10.209, 19.1], [0.185, 1.928, 15.468], [9.216, 6.742, 17.482], [2.38, 6.865, 15.86], [0.81, 2.611, 14.512], [1.275, 10.446, 18.472], [0.155, 0.25, 11.117], [8.079, 3.76, 14.086], [2.939, 0.251, 14.419], [6.075, 0.005, 17.069], [8.164, 5.905, 13.303], [5.034, 6.918, 15.739], [10.486, 5.717, 15.693]]}, "run_times": ["melt and quench of 2 cells with the learned potential PET-MAD, 64 runs (164 atoms): 1,966 to 5,581 s each on 4 vCPUs (AMD EPYC, Intel Xeon).", "r²SCAN relaxation, 127 runs (164 atoms): 121 to 955 s each on 16 vCPUs (AMD EPYC, Intel Xeon).", "HSE06 single point, 4 runs (164 atoms): 541 to 671 s each on 16 vCPUs (AMD EPYC)."]}